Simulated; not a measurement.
{"formula": "AlSb", "crystal": "AlSb", "space_group": "F-43m", "property": "how much a point defect lowers the lattice thermal conductivity", "of": {"defect": "Zr on Al's site", "site": "4a (0, 0, 0)", "charge": 1, "unpaired_electrons": 0, "guest's_distance_from_that_site_in_r²SCAN_Å": 0.0, "masses_amu": {"Zr": 91.2, "Al": 27.0}, "1e20_per_cm3_as_percent_of_the_atoms": 0.3}, "series": ["Defects on Al's site in AlSb, at a charge of +1, as scatterers of heat", "Zr on Al's site in AlSb, at each charge, as a scatterer of heat", "Zr on Al's site in different crystals, at a charge of +1, as a scatterer of heat"], "method": {"programs": "VASP 6.6.1 for the forces, phono3py 4.13 for three-phonon scattering and the Boltzmann equation, FourPhonon 1.3 for four-phonon scattering, and our own scripts for the sum over the three lowest branches, isotope scattering (by Tamura's formula), relaxations, force constants and T-matrix", "steps": ["The defect's spin and starting structure were taken from a separate search of ours in VASP, among several structures. By that search's energies in r²SCAN+rVV10, set against HSE06's band edges, this is its stable charge for Fermi levels from 0 to 0.94 eV above the valence-band top, in a gap of 1.76 eV.", "It was relaxed in r²SCAN in supercells of 64 and 216 sites, and from r²SCAN's structure in HSE06 and in PBEsol in 64, each at that method's own lattice constants, in a uniform background charge. Since one k-point can distort a defect in the small supercell, r²SCAN relaxed it there with 4 symmetric ones, and the force that one alone then leaves was taken out of the other two methods' relaxations. Its distances and stretching constants are given for the large supercell in r²SCAN, and for the small one in the other two.", "In each of those, force constants were calculated for the guest and its first neighbours, and for any far-moved or spin-bearing atoms and their neighbours, by moves of ±0.02 Å, with symmetry used for equivalent atoms. In r²SCAN's small supercell that was done for the nearest 17 atoms, out to about the second neighbours, and every method takes the outer ones' part from there. HSE06 and PBEsol take the change from the small supercell to the large one from r²SCAN. Further out, to about 12 Å, the change in the force constants comes from the defect's strain and the pure crystal's third-order constants.", "Each phonon's rate of scattering is the T-matrix's, which holds to all orders for one defect in an endless crystal (after Mingo and others, 2010). It's averaged over the defect's orientations, multiplied by the concentration, and added to the phonon's other rates. A rate that is given for a frequency is a weighted mean over the phonons within about 12% of it, each scaled to it as the fourth power (or within about 20% and as the square, for the pure crystal's). So near a sharp resonance it can be far from the rate at that very frequency. Mass and bonds interfere, so their separate parts don't add up to the whole. A resonance here is a frequency at which one scattering channel's phase shift rises through an odd multiple of π/2, where that channel scatters as strongly as it can. It may be sharp or very broad, and is counted only if the shift goes on by at least 0.1π before it falls back. The shifts are found with the crystal's spectrum smoothed over about 0.2% of its highest frequency, so a resonance that needs a sharper feature of that spectrum, such as a flat band's edge, isn't counted. In 200 tests on coarser grids of frequencies and wavevectors, 96% gave the same result within 3%. In the others the lowest resonance moved by up to 60%, or was found on only one grid.", "The pure crystal was relaxed in each method, at 0 K and with no thermal expansion. HSE06's was relaxed in r²SCAN with the hybrid's change in the forces and stress added, as found in a supercell of 64 atoms.", "Its harmonic force constants come from moving each atom by ±0.02 Å, in r²SCAN in a supercell of 216 atoms. HSE06's and PBEsol's are those, plus the method's own difference from r²SCAN in 64 atoms. Each supercell has one k-point, away from Γ, and a cutoff of 420 eV. The dipoles' long-range part has VASP's Born charges in PBEsol, and the electronic permittivity in r²SCAN from our DFT code. It's multiplied by 1.05 in HSE06 and 0.91 in PBEsol, as fitted to their distant force constants.", "Its third- and fourth-order constants were fitted to the forces in small, randomly shaken supercells, in r²SCAN and in PBEsol. HSE06 has no fit of its own. It takes r²SCAN's, with the third order multiplied by 1.04, the ratio of the two methods' cubic forces in one shaken supercell.", "The conductivity is the lattice's alone, with three-phonon, four-phonon and natural isotope scattering, and is a mean over directions unless one is named. Relaxation times were summed over a mesh of 29,791 wavevectors, except in the three lowest branches, which our own script summed over 6,000 distinct ones that crowd towards Γ. There the three- and four-phonon rates are interpolated, with the three-phonon ones near Γ calculated on meshes two and four times as fine. For longer waves than were calculated, both are taken to fall as the square of the frequency. What the full solution of the Boltzmann equation adds to the relaxation times' result was taken from a mesh of 9,261 wavevectors, and the tunnelling between branches was added."], "known_error": "This method missed our pass mark against measurements at 300 K. For 11 impurities that give few free carriers, r²SCAN's added thermal resistivity is typically off by a factor of 1.6, either way, where the mark was 1.5. The worst three are off by 2.5 to 3, and the conductivity itself typically by 22%. Of 21 pairs of their samples that differ clearly, 15 are in the right order. A twelfth impurity gave no result. It's much worse for dopants that give free carriers. For five in Si, 3C-SiC and GaN, the measured added resistivity is typically four times r²SCAN's, and can be far more, probably because the carriers' own scattering is left out. So these values aren't those of a crystal with that many free carriers. The change in the force constants is cut off beyond the nearest atoms, in every method alike. Against r²SCAN's own forces for a frozen sound wave, on ten dopants, that put the bonds' part of the scattering off by about 10% in the middle of the acoustic band, and by a typical factor of 1.5 (2.7 at worst) at the lowest frequencies tested, either way. Against published calculations of 12 defects, r²SCAN's added resistivity is within 40% for nine. For three shallow dopants it's about two to four times smaller than theirs, which we haven't explained."}, "results": {"r²SCAN": {"mean_conductivity_at_300_K_without_free_carriers_W_per_m_K": {"pure": 62.6, "1e17 per cm³": 62.3, "1e18 per cm³": 60.1, "1e19 per cm³": 47.3, "1e20 per cm³": 22.1, "1e21 per cm³": 7.06}, "defects_per_cm3_that_lower_it_by": {"a tenth": 2.9e+18, "half": 4.2e+19}, "with_1e20_defects_per_cm3": {"fall_at_300_K_percent": 65, "added_thermal_resistivity_at_300_K_m_K_per_kW": 29, "conductivity_at_300_K_with_part_of_the_scattering_W_per_m_K": {"the change of mass alone": 41.1, "the change of the bonds alone": 24.2}, "other_conductivities_W_per_m_K": {"at 200 K": {"pure": 104, "with_defects": 29.1}, "at 400 K": {"pure": 42.9, "with_defects": 18.0}, "at 600 K": {"pure": 25.1, "with_defects": 13.1}, "with boundaries that limit free paths to 20 nm, at 300 K": {"pure": 6.33, "with_defects": 4.29}, "with boundaries that limit free paths to 100 nm, at 300 K": {"pure": 17.9, "with_defects": 8.55}, "with boundaries that limit free paths to 1000 nm, at 300 K": {"pure": 42.6, "with_defects": 14.6}}, "below_which_half_of_the_heat_is_carried_by_relaxation_times_at_300_K": {"frequency_THz": {"pure": 1.9}, "free_path_nm": {"pure": 350}}, "mean_scattering_rates_of_phonons_at_300_K_per_ns": {"0.5 THz": {"by_the_defects": 0.2, "by_their_mass_alone": 0.02, "by_their_bonds_alone": 0.18, "in_the_pure_crystal": 1.5}, "1 THz": {"by_the_defects": 5.4, "by_their_mass_alone": 0.49, "by_their_bonds_alone": 4.2, "in_the_pure_crystal": 2.8}, "1.5 THz": {"by_the_defects": 140, "by_their_mass_alone": 8.6, "by_their_bonds_alone": 63, "in_the_pure_crystal": 8.6}, "2 THz": {"by_the_defects": 84, "by_their_mass_alone": 22, "by_their_bonds_alone": 81, "in_the_pure_crystal": 19}, "3 THz": {"by_the_defects": 51, "by_their_mass_alone": 11, "by_their_bonds_alone": 46, "in_the_pure_crystal": 14}}}, "lowest_resonance": {"frequency_THz": 1.5}, "the_guest's_neighbours": [{"to": "4 Sb", "distance_Å": 2.81, "stretching_constant_eV_per_Å2": 6.7}], "Al's_neighbours_in_the_pure_crystal": [{"to": "4 Sb", "distance_Å": 2.68, "stretching_constant_eV_per_Å2": 5.0}], "principal_stiffnesses_against_moving_that_atom_alone_eV_per_Å2": {"Zr": [10.4, 10.4, 10.4], "Al in the pure crystal": [8.2, 8.2, 8.2]}}, "PBEsol": {"mean_conductivity_at_300_K_without_free_carriers_W_per_m_K": {"pure": 40.7, "1e17 per cm³": 40.5, "1e18 per cm³": 38.7, "1e19 per cm³": 30.5, "1e20 per cm³": 15.9, "1e21 per cm³": 5.58}, "defects_per_cm3_that_lower_it_by": {"a tenth": 2.4e+18, "half": 5e+19}, "with_1e20_defects_per_cm3": {"fall_at_300_K_percent": 61, "added_thermal_resistivity_at_300_K_m_K_per_kW": 38, "conductivity_at_300_K_with_part_of_the_scattering_W_per_m_K": {"the change of mass alone": 30.4, "the change of the bonds alone": 16.9}, "other_conductivities_W_per_m_K": {"at 200 K": {"pure": 68.7, "with_defects": 21.5}, "at 400 K": {"pure": 28.0, "with_defects": 12.7}, "at 600 K": {"pure": 16.6, "with_defects": 9.09}, "with boundaries that limit free paths to 20 nm, at 300 K": {"pure": 5.02, "with_defects": 3.45}, "with boundaries that limit free paths to 100 nm, at 300 K": {"pure": 12.2, "with_defects": 6.31}, "with boundaries that limit free paths to 1000 nm, at 300 K": {"pure": 25.9, "with_defects": 10.3}}, "below_which_half_of_the_heat_is_carried_by_relaxation_times_at_300_K": {"frequency_THz": {"pure": 1.3}, "free_path_nm": {"pure": 400}}, "mean_scattering_rates_of_phonons_at_300_K_per_ns": {"0.5 THz": {"by_the_defects": 0.4, "by_their_mass_alone": 0.025, "by_their_bonds_alone": 0.36, "in_the_pure_crystal": 1.7}, "1 THz": {"by_the_defects": 17, "by_their_mass_alone": 0.73, "by_their_bonds_alone": 12, "in_the_pure_crystal": 3.1}, "1.5 THz": {"by_the_defects": 130, "by_their_mass_alone": 15, "by_their_bonds_alone": 140, "in_the_pure_crystal": 17}, "2 THz": {"by_the_defects": 71, "by_their_mass_alone": 14, "by_their_bonds_alone": 68, "in_the_pure_crystal": 35}, "3 THz": {"by_the_defects": 17, "by_their_mass_alone": 3.6, "by_their_bonds_alone": 16, "in_the_pure_crystal": 35}}}, "lowest_resonance": {"frequency_THz": 1.3}, "the_guest's_neighbours": [{"to": "4 Sb", "distance_Å": 2.79, "stretching_constant_eV_per_Å2": 6.7}], "Al's_neighbours_in_the_pure_crystal": [{"to": "4 Sb", "distance_Å": 2.67, "stretching_constant_eV_per_Å2": 5.0}], "principal_stiffnesses_against_moving_that_atom_alone_eV_per_Å2": {"Zr": [10.2, 10.2, 10.2], "Al in the pure crystal": [7.9, 7.9, 7.9]}}}, "structure": {"host": {"cell_in_Å": {"r²SCAN": {"a": 6.184}, "PBEsol": {"a": 6.169}}, "sites_in_r²SCAN": [["Al", "4a", 0.0, 0.0, 0.0], ["Sb", "4c", 0.25, 0.25, 0.25]], "starting_structure": "a measured one from the Crystallography Open Database"}, "the_guest's_place_in_r²SCAN_as_fractions_of_the_cell": [0.0, 0.0, 0.0], "nearby_atoms_in_r²SCAN_in_Å_from_the_guest_with_x_along_a_and_y_in_the_plane_of_a_and_b": [["Zr", 0.0, 0.0, 0.0], ["Sb", 1.62, 1.62, 1.63], ["Sb", -1.63, -1.62, 1.63], ["Sb", -1.63, 1.62, -1.62], ["Sb", 1.62, -1.62, -1.62], ["Al", 3.14, 3.14, -0.02], ["Al", -3.14, -3.14, -0.02], ["Al", -3.14, -0.02, -3.14], ["Al", 0.02, 3.14, -3.14], ["Al", 3.14, -0.02, 3.14], ["Al", 0.02, -3.14, 3.14], ["Al", 3.14, -3.14, 0.02], ["Al", -0.02, -3.14, -3.14], ["Al", 3.14, 0.02, -3.14], ["Al", -3.14, 3.14, 0.02], ["Al", -3.14, 0.02, 3.14], ["Al", -0.02, 3.14, 3.14]]}, "notes": {"on all the methods": ["These values are for this defect alone, spread at random, with no clusters or precipitates. The higher concentrations may be far more than the crystal can dissolve.", "A charged defect comes with free carriers or with other defects that balance its charge, and their own scattering is left out, as is any heat that carriers conduct. For a shallow dopant, the free carriers can scatter more than the dopant does.", "The charge's pull on the ions is included only within the supercell. In 16 tests in r²SCAN, carrying it on to 11 Å by Coulomb's law typically raised the added resistivity by about 10% (from −4 to +21%), so it's probably a little low here, unless other charges screen that pull. The rates at the lowest frequencies typically rose by half, and at most nearly threefold, while some others fell. In 56 more tests it moved the lowest resonance by over 10% in about a tenth, and at most by a factor of two.", "Spin–orbit coupling is left out.", "In r²SCAN, the added resistivity at 1e20 per cm³ changes by 1% without the finest mesh of wavevectors, by relaxation times, and by 3.3% if the second neighbours' own force constants come from the strain alone.", "The pure crystal's own force constants and scattering rates were calculated once beforehand, in 218 core-hours, which the runs below leave out.", "VASP prints its BRMIX warning once in a charged cell's first, rough run, since that starts from neutral atoms' density. That one is harmless."], "on r²SCAN": ["Left free, it lost some of the symmetry of r²SCAN's structure in the small supercell, but gained only 5 meV by that. The single k-point lacks that symmetry too and is the likely cause, so it was relaxed again with the symmetry held, and that is the structure used."], "on PBEsol": ["Left free, it lost some of the symmetry of r²SCAN's structure in the small supercell, but gained only 3 meV by that. The single k-point lacks that symmetry too and is the likely cause, so it was relaxed again with the symmetry held, and that is the structure used."]}, "run_times": ["r²SCAN relaxation in VASP, 7 runs (64 to 216 atoms): 666 to 2,343 s each on 32 vCPUs (AMD EPYC, Intel Xeon).", "r²SCAN relaxation in VASP (64 atoms): 82 s on 16 vCPUs (AMD EPYC).", "r²SCAN force constants in VASP (64 atoms): 627 s on 16 vCPUs (AMD EPYC).", "the change in the force constants, and the supercell's stability, 4 runs: 2 s each on 4 vCPUs (AMD EPYC, Intel Xeon).", "r²SCAN force constants in VASP, 2 runs (216 atoms): 1,974 to 2,539 s each on 32 vCPUs (AMD EPYC).", "the T-matrix, and the Boltzmann equation in phono3py, 3 runs: 262 to 391 s each on 16 vCPUs (AMD EPYC, Intel Xeon).", "the scattering's phase shifts, for any resonances, 3 runs: 92 to 95 s each on 16 vCPUs (AMD EPYC, Intel Xeon).", "HSE06 relaxation in VASP (64 atoms): 427 s on 16 vCPUs (AMD EPYC).", "HSE06 force constants in VASP (64 atoms): 1,334 s on 16 vCPUs (AMD EPYC).", "PBEsol relaxation in VASP, 3 runs (64 atoms): 107 to 312 s each on 16 vCPUs (AMD EPYC, Intel Xeon).", "PBEsol force constants in VASP (64 atoms): 335 s on 16 vCPUs (AMD EPYC)."]}